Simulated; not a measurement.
{"formula": "Pb2ZrTiO6", "space_group": "R3m", "property": "a dopant's or impurity's charge states, levels and formation energy", "of": {"defect": "Mn on Zr's site"}, "series": ["Guests on Zr's site in Pb2ZrTiO6 (R3m)", "Mn on Zr's site in different crystals"], "results": {"r²SCAN": {"method": {"name": "r²SCAN supercell at one k-point, searched from several starting structures in PBEsol, corrected for its size, and set against HSE06's band edges", "program": "VASP 6.6.1 for the supercells and the alignment of the band edges, and our DFT code for the host's permittivities, gap in HSE06 and competing phases, with our own scripts for the search, the relaxations and the size correction", "known_error": "As it's run here, against 45 measured levels of 3d metals on a site (19 in Si or Ge), this method was 0.21 eV off on average, or 17% of the gap (101% at worst), and mostly too high, where guessing mid-gap is 24% off. Any that it didn't find in the gap (8) count as at its edge. That missed our pass mark, since it often mistook the change from one guest to another. As it's run here, 30 levels of 3d metals were 0.19 eV from measured ones on average, or 22% of their mean depth, and mostly too high. Any that it didn't find in the gap (1) count as at its edge. The tests of the method as it's run here weren't blind: the calculation, and our rules for which values count, were refined after results on those cases had been seen, though nothing was fitted to them. With earlier builds and no larger supercell, a blind test passed our mark on 28 levels of Ti to Cu, nearly all in tetrahedral semiconductors, whose depths were 0.18 eV from measured ones on average (21% of the mean depth), though both in gaps of over 3.5 eV were 0.8 eV too high. Formation energies were checked only for 8 interstitial 3d metals in Si, and were 0.43 eV (16%) from measured ones on average, and mostly too low.", "formation_energies": "They are VASP's, all lowered by 0.17 eV, which is our DFT code's difference from it on single points at a charge of 0, each with its own elements. That is because VASP's PAW files here are lighter. At a charge of −2 the shifted energy still lies about 0.12 eV below our DFT code's."}, "values": {"host_band_gap_in_HSE06_eV": 3.88, "stable_charges": [3, 2, 0, -1, -2], "further_charges_may_be_stable": true, "transition_levels": [{"charges": "+3/+2", "above_valence_band_eV": 0.24, "below_conduction_band_eV": 3.64}, {"charges": "+2/0", "above_valence_band_eV": 0.38, "below_conduction_band_eV": 3.5}, {"charges": "0/-1", "above_valence_band_eV": 1.97, "below_conduction_band_eV": 1.91}, {"charges": "-1/-2", "above_valence_band_eV": 2.21, "below_conduction_band_eV": 1.66}], "formation_energy_with_fermi_level_at_valence_band_top_eV": {"+3": -0.75, "+2": -0.52, "+1": -0.11, "0": 0.24, "-1": 2.21, "-2": 4.43}, "formation_energy_with_fermi_level_in_mid_gap_eV": 0.24, "growth_for_these_energies": {"favours_the_defect": "most", "chemical_potentials_from_elements_at_0_K_eV": {"Mn": -4.33, "Zr": -9.04}, "in_equilibrium_with": ["the phases into which the crystal would decompose, in its place", "solid PbO from the Materials Project", "solid PbMnO₃ from Alexandria", "solid ZrO₂ from the Materials Project"]}, "unpaired_electrons": {"+3": 0, "+2": 1, "0": 3, "-1": 4, "-2": 5}, "capture_of_a_carrier": {"charge_before": -1, "captures": "hole", "zero_phonon_line_eV": 1.97, "relaxation_energy_eV": 1.15, "mean_phonon_energy_meV": 58, "huang_rhys_factor": null, "classical_barrier_to_nonradiative_capture_eV": 0.15, "emission_peak_if_radiative_eV": 0.82, "emission_width_at_300_K_eV": 0.68}}, "bader_charges": {"method": "Bader's partition of r²SCAN's density in our DFT code, on VASP's structures and spins, in units of e. They are usually much smaller than formal charges.", "by_the_cell's_charge": {"+3": {"guest": 2.07, "atom_that_it_replaces": 2.64, "nearest_neighbours": [{"element": "O", "count": 4, "mean_charge": -0.9, "in_the_perfect_crystal": -1.3}]}, "+2": {"guest": 2.06, "atom_that_it_replaces": 2.64, "nearest_neighbours": [{"element": "O", "count": 5, "mean_charge": -1.04, "in_the_perfect_crystal": -1.3}]}, "0": {"guest": 1.97, "atom_that_it_replaces": 2.64, "nearest_neighbours": [{"element": "O", "count": 6, "mean_charge": -1.21, "in_the_perfect_crystal": -1.3}]}, "−1": {"atom_that_it_replaces": 2.64, "nearest_neighbours": [{"element": "O", "count": 6, "mean_charge": -1.26, "in_the_perfect_crystal": -1.3}]}, "−2": {"guest": 1.53, "atom_that_it_replaces": 2.64, "nearest_neighbours": [{"element": "O", "count": 6, "mean_charge": -1.29, "in_the_perfect_crystal": -1.3}]}}}, "second_code": {"method": "Our DFT code repeated the stable states in r²SCAN as single points on VASP's structures and spins, with its own PAW files and its own energies of the elements. It then searched each for a lower electronic state, with the spin free and the atoms held. The structures, the band edges, any change in a larger supercell and any hydrogen-like estimate are taken from the first calculation, so those aren't checked.", "levels_above_valence_band": {"(+3/+2)": {"VASP_eV": 0.24, "dft_eV": 0.25, "difference_as_percent_of_the_gap": 0.2}, "(+2/0)": {"VASP_eV": 0.38, "dft_eV": 0.42, "difference_as_percent_of_the_gap": 1.0}, "(0/−1)": {"VASP_eV": 1.97, "dft_eV": 2.03, "difference_as_percent_of_the_gap": 1.6}, "(−1/−2)": {"VASP_eV": 2.21, "dft_eV": 2.27, "difference_as_percent_of_the_gap": 1.5}}, "formation_energy_from_the_elements_in_mid_gap": {"VASP_eV": 5.13, "dft_eV": 4.96, "difference_as_percent": -3.4}, "search_by_charge": {"+3": "It found no state more than 0.05 eV lower.", "+2": "It found no state more than 0.05 eV lower.", "0": "It found no state more than 0.05 eV lower.", "−1": "It found no state more than 0.05 eV lower.", "−2": "It found no state more than 0.05 eV lower."}}, "g0w0": {"method": "Our DFT code ran G₀W₀ from r²SCAN, without spin–orbit coupling, on the host's own cell, with a k-mesh of 4×4×4, and on the defect's closed shells, with the supercell's 60 sites and one k-point. A closed shell's quasiparticle gives the level with the atoms held, and our own code corrects that for the cell's size, taking its charge as a point. VASP's energy of the relaxation that follows is added where an electron leaves, and subtracted where one arrives. A level that takes several electrons at once is the mean of its steps. These levels weren't converged in the cell's size or checked against measurements, and a d or f level can depend strongly on the functional from which G₀W₀ starts.", "host's_gap_eV": 4.11, "levels": {"(+3/+2)": {"r²SCAN's_level_as_percent_of_HSE06's_gap": 6, "doubt": "Our DFT code warned of this quasiparticle, or it mixes several of r²SCAN's orbitals.", "G₀W₀'s_level_above_its_valence_band_eV": 0.49, "as_percent_of_its_gap": 12, "steps": [{"from_charge": 3, "to_charge": 2, "G₀W₀'s_level_with_the_atoms_held_eV": 0.98, "r²SCAN's_relaxation_energy_eV": 0.49}]}}}}, "HSE06": {"method": {"name": "HSE06 supercell at one k-point, with the atoms relaxed from where r²SCAN left them after a search in PBEsol, and also from where the other hybrid did, and corrected for its size", "program": "Our DFT code, after the semilocal runs in VASP 6.6.1, with our own scripts for the search, the relaxations and the size correction", "known_error": "As it's run here, against 45 measured levels of 3d metals on a site (19 in Si or Ge), this method was 0.18 eV off on average, or 16% of the gap (101% at worst), where guessing mid-gap is 24% off. Any that it didn't find in the gap (7) count as at its edge. That missed our pass mark, since it often mistook the change from one guest to another. As it's run here, 30 levels of 3d metals were 0.18 eV from measured ones on average, or 21% of their mean depth. Any that it didn't find in the gap (5) count as at its edge. The tests of the method as it's run here weren't blind: the calculation, and our rules for which values count, were refined after results on those cases had been seen, though nothing was fitted to them."}, "values": {"host_band_gap_eV": 3.92, "stable_charges": [3, 0, -1, -2, -3], "further_charges_may_be_stable": true, "transition_levels": [{"charges": "+3/0", "above_valence_band_eV": 0.24, "below_conduction_band_eV": 3.68}, {"charges": "0/-1", "above_valence_band_eV": 1.45, "below_conduction_band_eV": 2.47}, {"charges": "-1/-2", "above_valence_band_eV": 1.9, "below_conduction_band_eV": 2.02}, {"charges": "-2/-3", "above_valence_band_eV": 3.26, "below_conduction_band_eV": 0.66}], "capture_of_a_carrier": {"charge_before": -1, "captures": "electron", "zero_phonon_line_eV": 2.02, "relaxation_energy_eV": 1.7, "mean_phonon_energy_meV": 61, "huang_rhys_factor": null, "classical_barrier_to_nonradiative_capture_eV": 0.01, "emission_peak_if_radiative_eV": null, "emission_width_at_300_K_eV": null}}}, "DD-RSH-CAM": {"method": {"name": "DD-RSH-CAM supercell at one k-point, with the atoms relaxed from where r²SCAN left them after a search in PBEsol, and also from where the other hybrid did, and corrected for its size", "program": "Our DFT code, after the semilocal runs in VASP 6.6.1, with our own scripts for the search, the relaxations and the size correction", "known_error": "As it's run here, against 42 measured levels of 3d metals on a site (19 in Si or Ge), this method was 0.23 eV off on average, or 19% of the gap (89% at worst), where guessing mid-gap is 24% off. Any that it didn't find in the gap (7) count as at its edge. That missed our pass mark, since it often mistook the change from one guest to another. It gave no value for 3 more. As it's run here, 27 levels of 3d metals were 0.44 eV from measured ones on average, or 51% of their mean depth. We count that as a miss. Any that it didn't find in the gap (7) count as at its edge. It gave no value for 3 more, which may be the harder ones. The tests of the method as it's run here weren't blind: the calculation, and our rules for which values count, were refined after results on those cases had been seen, though nothing was fitted to them."}, "values": {"host_band_gap_eV": 4.42, "stable_charges": [3, 0, -1, -2, -3], "further_charges_may_be_stable": true, "transition_levels": [{"charges": "+3/0", "above_valence_band_eV": 0.5, "below_conduction_band_eV": 3.91}, {"charges": "0/-1", "above_valence_band_eV": 0.95, "below_conduction_band_eV": 3.47}, {"charges": "-1/-2", "above_valence_band_eV": 1.6, "below_conduction_band_eV": 2.82}, {"charges": "-2/-3", "above_valence_band_eV": 3.27, "below_conduction_band_eV": 1.15}], "capture_of_a_carrier": {"charge_before": -1, "captures": "electron", "zero_phonon_line_eV": 2.82, "relaxation_energy_eV": 2.01, "mean_phonon_energy_meV": 68, "huang_rhys_factor": null, "classical_barrier_to_nonradiative_capture_eV": 0.08, "emission_peak_if_radiative_eV": null, "emission_width_at_300_K_eV": null}}}}, "formation_energy_from_the_elements_in_mid_gap": {"about": "The guest comes from its element at 0 K, and any atom that it replaces returns to its own, so no compound limits their chemical potentials. The Fermi level is in the middle of HSE06's gap, and each method has its own lowest charge there. The elements have r²SCAN's structures and magnetic orders in each method, but for weak moments and moves worth under 0.05 eV, and any change that r²SCAN found in a larger supercell is added in each. Unless it's noted otherwise, the r²SCAN and rev-vdW-DF2 values are VASP's, shifted by our DFT code's difference from it on single points in r²SCAN. The HSE06 value comes from the same code and supercells as its levels, with no dispersion forces. The rev-vdW-DF2 value comes from single points in VASP on r²SCAN's structures and spins, at each charge within 0.5 eV of the lowest in r²SCAN. HSE06's and rev-vdW-DF2's formation energies haven't been checked against measurements. The charge in mid-gap is 0 in r²SCAN, −2 in HSE06, 0 in rev-vdW-DF2. HSE06's value rests on elemental Mn and Zr, and a hybrid is poorly suited to a magnetic metal.", "r²SCAN": {"program": "VASP, shifted towards our DFT code", "charge": 0, "energy_eV": 4.96}, "HSE06": {"program": "our DFT code", "charge": -2, "energy_eV": 4.8, "by_charge_with_fermi_level_at_valence_band_top_eV": {"+3": 4.66, "0": 5.37, "−1": 6.82, "−2": 8.72, "−3": 11.97}}, "rev-vdW-DF2": {"program": "VASP, shifted towards our DFT code", "charge": 0, "energy_eV": 4.98}, "agreement": {"on_the_sign": "they agree", "spread_eV": 0.18, "spread_as_percent_of_the_mean_size": 4}}, "explaining_quantities": {"about": "These are for the first supercell, and the charges that came out stable, except those whose energy is only an estimate. Each functional relaxes from the last one's structure, and stops once it's predicted to gain under 8 meV more (16 in r²SCAN, after its first step), so distances may be a few hundredths of an Å off its own minimum, or still the last one's. One k-point can split bonds that should be equal, by as much as 6% for a soft centre in a narrow gap, and so a splitting of that size doesn't show a real distortion. A guest's move off its site may be false too. Orbitals are Kohn–Sham ones at the supercell's one k-point, which misses the band edges, and count from that functional's own valence-band top with no correction for the cell's charge, so they aren't transition levels. The nearest atoms needn't all be bonded.", "host_band_edges_on_r²SCAN's_structure_with_the_mean_potentials_aligned": {"r²SCAN": {"valence_band_top_eV": 0.0, "conduction_band_bottom_eV": 2.99}, "HSE06": {"valence_band_top_eV": -0.43, "conduction_band_bottom_eV": 3.45}}, "host_static_permittivity_in_r²SCAN_principal_values": [30.0, 177.4, 177.4], "r²SCAN": {"moments_and_shares": "within VASP's atomic spheres", "nearest_atoms_of_the_replaced_atom_Å": {"O": [2.02, 2.02, 2.02, 2.19, 2.19, 2.2]}, "by_charge": {"+3": {"nearest_atoms_Å": {"O": [1.67, 1.67, 1.69, 1.75, 2.21, 2.3]}, "guest_off_its_site_Å": 0.14, "largest_move_of_a_host_atom_Å": 0.55, "the_cell's_moment_μB": 0, "highest_filled_orbital": {"eV": -0.11, "percent_on_the_guest": 1}, "lowest_empty_orbital": {"eV": 0.36, "percent_on_the_guest": 51}}, "+2": {"nearest_atoms_Å": {"O": [1.64, 1.78, 1.78, 1.86, 1.89, 2.49]}, "guest_off_its_site_Å": 0.28, "largest_move_of_a_host_atom_Å": 0.43, "the_cell's_moment_μB": 1, "moment_on_the_guest_μB": 1.41, "highest_filled_orbital": {"eV": -0.14, "percent_on_the_guest": 2}, "lowest_empty_orbital": {"eV": 0.29, "percent_on_the_guest": 44}}, "0": {"nearest_atoms_Å": {"O": [1.85, 1.86, 1.86, 2.0, 2.0, 2.06]}, "guest_off_its_site_Å": 0.19, "largest_move_of_a_host_atom_Å": 0.39, "the_cell's_moment_μB": 3, "moment_on_the_guest_μB": 2.79, "highest_filled_orbital": {"eV": -0.01, "percent_on_the_guest": 12}, "lowest_empty_orbital": {"eV": 2.37, "percent_on_the_guest": 55}}, "-1": {"nearest_atoms_Å": {"O": [1.9, 1.91, 2.0, 2.0, 2.11, 2.3]}, "guest_off_its_site_Å": 0.18, "largest_move_of_a_host_atom_Å": 0.52, "the_cell's_moment_μB": 4, "moment_on_the_guest_μB": 3.66, "highest_filled_orbital": {"eV": 1.0, "percent_on_the_guest": 59}, "lowest_empty_orbital": {"eV": 2.43, "percent_on_the_guest": 56}}, "-2": {"nearest_atoms_Å": {"O": [2.04, 2.04, 2.1, 2.14, 2.27, 2.35]}, "guest_off_its_site_Å": 0.14, "largest_move_of_a_host_atom_Å": 0.46, "the_cell's_moment_μB": 5, "moment_on_the_guest_μB": 4.41, "highest_filled_orbital": {"eV": 1.58, "percent_on_the_guest": 65}, "lowest_empty_orbital": {"eV": 3.16, "percent_on_the_guest": 0}}}}, "HSE06": {"moments_and_shares": "Hirshfeld's and Voronoi's, in our DFT code", "nearest_atoms_of_the_replaced_atom_Å": {"O": [2.01, 2.01, 2.01, 2.21, 2.21, 2.22]}, "by_charge": {"+3": {"nearest_atoms_Å": {"O": [1.83, 1.87, 1.95, 1.97, 2.07]}, "guest_off_its_site_Å": 0.27, "largest_move_of_a_host_atom_Å": 0.67, "the_cell's_moment_μB": 2, "moment_on_the_guest_μB": 2.76, "highest_filled_orbital": {"eV": -0.15, "percent_on_the_guest": 1}, "lowest_empty_orbital": {"eV": 1.19, "percent_on_the_guest": 4}}, "0": {"nearest_atoms_Å": {"O": [1.83, 1.83, 1.84, 2.01, 2.02, 2.08]}, "guest_off_its_site_Å": 0.21, "largest_move_of_a_host_atom_Å": 0.4, "the_cell's_moment_μB": 3, "moment_on_the_guest_μB": 2.81, "highest_filled_orbital": {"eV": -0.09, "percent_on_the_guest": 2}, "lowest_empty_orbital": {"eV": 3.21, "percent_on_the_guest": 48}}, "-1": {"nearest_atoms_Å": {"O": [1.89, 1.9, 2.01, 2.01, 2.13, 2.33]}, "guest_off_its_site_Å": 0.19, "largest_move_of_a_host_atom_Å": 0.53, "the_cell's_moment_μB": 4, "moment_on_the_guest_μB": 3.65, "highest_filled_orbital": {"eV": 0.03, "percent_on_the_guest": 35}, "lowest_empty_orbital": {"eV": 3.46, "percent_on_the_guest": 50}}, "-2": {"nearest_atoms_Å": {"O": [2.05, 2.06, 2.11, 2.17, 2.3, 2.38]}, "guest_off_its_site_Å": 0.14, "largest_move_of_a_host_atom_Å": 0.47, "the_cell's_moment_μB": 5, "moment_on_the_guest_μB": 4.49, "highest_filled_orbital": {"eV": 0.77, "percent_on_the_guest": 54}, "lowest_empty_orbital": {"eV": 4.14, "percent_on_the_guest": 1}}, "-3": {"nearest_atoms_Å": {"O": [2.06, 2.07, 2.1, 2.16, 2.34, 2.37]}, "guest_off_its_site_Å": 0.14, "largest_move_of_a_host_atom_Å": 0.4, "the_cell's_moment_μB": 4, "moment_on_the_guest_μB": 4.5, "highest_filled_orbital": {"eV": 2.35, "percent_on_the_guest": 0}, "lowest_empty_orbital": {"eV": 4.21, "percent_on_the_guest": 1}}}}, "DD-RSH-CAM": {"moments_and_shares": "Hirshfeld's and Voronoi's, in our DFT code", "nearest_atoms_of_the_replaced_atom_Å": {"O": [2.0, 2.0, 2.01, 2.22, 2.22, 2.23]}, "by_charge": {"+3": {"nearest_atoms_Å": {"O": [1.84, 1.85, 1.91, 1.92, 2.3]}, "guest_off_its_site_Å": 0.34, "largest_move_of_a_host_atom_Å": 0.61, "the_cell's_moment_μB": 2, "moment_on_the_guest_μB": 3.06, "highest_filled_orbital": {"eV": -0.18, "percent_on_the_guest": 0}, "lowest_empty_orbital": {"eV": 2.16, "percent_on_the_guest": 1}}, "0": {"nearest_atoms_Å": {"O": [1.82, 1.83, 1.83, 2.01, 2.03, 2.08]}, "guest_off_its_site_Å": 0.23, "largest_move_of_a_host_atom_Å": 0.41, "the_cell's_moment_μB": 3, "moment_on_the_guest_μB": 3.07, "highest_filled_orbital": {"eV": -0.1, "percent_on_the_guest": 1}, "lowest_empty_orbital": {"eV": 3.6, "percent_on_the_guest": 46}}, "-1": {"nearest_atoms_Å": {"O": [1.89, 1.9, 2.01, 2.02, 2.14, 2.33]}, "guest_off_its_site_Å": 0.21, "largest_move_of_a_host_atom_Å": 0.55, "the_cell's_moment_μB": 4, "moment_on_the_guest_μB": 3.76, "highest_filled_orbital": {"eV": -0.16, "percent_on_the_guest": 0}, "lowest_empty_orbital": {"eV": 4.19, "percent_on_the_guest": 49}}, "-2": {"nearest_atoms_Å": {"O": [2.07, 2.07, 2.12, 2.18, 2.32, 2.39]}, "guest_off_its_site_Å": 0.15, "largest_move_of_a_host_atom_Å": 0.47, "the_cell's_moment_μB": 5, "moment_on_the_guest_μB": 4.59, "highest_filled_orbital": {"eV": -0.17, "percent_on_the_guest": 22}, "lowest_empty_orbital": {"eV": 4.81, "percent_on_the_guest": 0}}, "-3": {"nearest_atoms_Å": {"O": [2.07, 2.08, 2.11, 2.18, 2.35, 2.39]}, "guest_off_its_site_Å": 0.14, "largest_move_of_a_host_atom_Å": 0.4, "the_cell's_moment_μB": 4, "moment_on_the_guest_μB": 4.6, "highest_filled_orbital": {"eV": 1.62, "percent_on_the_guest": 0}, "lowest_empty_orbital": {"eV": 4.89, "percent_on_the_guest": 1}}}}}, "structure": {"host": {"relaxed_in": "r²SCAN", "relaxed_by": "our DFT code", "cell": {"a": 5.734, "c": 14.243}, "sites": [["Pb", "3a", 0, 0, 0], ["Pb", "3a", 0, 0, 0.4975], ["Zr", "3a", 0, 0, 0.7297], ["Ti", "3a", 0, 0, 0.2297], ["O", "9b", 0.1667, 0.8333, 0.2936], ["O", "9b", 0.1768, 0.8232, 0.7988]], "starting_structure": "a calculated one from the Materials Project"}, "defect_in_r²SCAN": {"supercell_vectors_Å": [[5.734, -6.621, -4.748], [-2.867, 8.276, -4.748], [5.734, 6.621, 4.748]], "the_16_nearest_atoms_from_the_guest_by_charge_Å": {"+3": [["O", -1.19, -0.85, 0.8], ["O", 1.34, -0.44, 0.88], ["O", -0.28, 1.53, 0.66], ["O", 0.22, -1.16, -1.3], ["O", 1.32, 1.16, -1.34], ["O", -1.6, 0.78, -1.45], ["Pb", 0.0, 0.16, -3.31], ["Pb", 2.76, -1.59, -0.95], ["Pb", -2.91, -1.37, -0.96], ["Pb", 0.05, 3.3, -1.02], ["Pb", 2.71, 1.72, 1.39], ["Pb", -0.04, -3.21, 1.46], ["Pb", -2.89, 1.81, 1.4], ["Pb", -0.06, 0.14, 3.82], ["Ti", 2.82, 1.75, -2.31], ["O", 2.59, -3.01, 0.98]], "+2": [["O", 1.21, -0.67, 0.89], ["O", -0.27, 1.56, 0.81], ["O", -1.43, -0.64, 0.85], ["O", -0.25, -1.32, -1.29], ["O", 1.02, 0.91, -1.3], ["O", -1.85, 0.97, -1.37], ["Pb", -2.76, -1.43, -1.0], ["Pb", -0.08, 0.01, -3.29], ["Pb", -0.09, 3.17, -0.97], ["Pb", 2.81, -1.63, -0.99], ["Pb", -2.76, 1.61, 1.29], ["Pb", -0.36, -3.19, 1.43], ["Pb", 2.72, 1.77, 1.43], ["Pb", -0.42, 0.01, 3.77], ["Ti", 2.7, -1.6, 2.46], ["Ti", 2.72, 1.75, -2.37]], "0": [["O", -0.02, 1.56, 1.01], ["O", 1.34, -0.8, 1.0], ["O", -1.35, -0.78, 1.01], ["O", -0.06, -1.56, -1.24], ["O", 1.35, 0.81, -1.24], ["O", -1.47, 0.81, -1.19], ["Pb", 0.09, -0.13, -3.19], ["Pb", -2.74, -1.52, -0.8], ["Pb", 0.04, 3.14, -0.77], ["Pb", 2.76, -1.59, -0.77], ["Pb", -0.07, -2.93, 1.48], ["Pb", -2.57, 1.52, 1.49], ["Pb", 2.61, 1.53, 1.54], ["Pb", -0.1, 0.05, 3.95], ["Ti", -2.84, 1.7, -2.19], ["Ti", 2.87, 1.63, -2.21]], "-1": [["O", 0.08, 1.61, 1.01], ["O", 1.42, -0.77, 1.02], ["O", -1.32, 0.83, -1.26], ["O", 0.15, -1.54, -1.26], ["O", -1.52, -0.92, 1.14], ["O", 1.62, 0.92, -1.35], ["Pb", 0.18, -0.05, -3.17], ["Pb", 0.1, 3.13, -0.8], ["Pb", -2.78, -1.48, -0.79], ["Pb", 2.73, -1.55, -0.85], ["Pb", 2.56, 1.47, 1.39], ["Pb", 0.18, -2.95, 1.45], ["Pb", -2.6, 1.7, 1.52], ["Pb", 0.17, 0.12, 3.91], ["Ti", -2.73, 1.71, -2.24], ["Ti", -2.73, -1.59, 2.5]], "-2": [["O", -1.43, -1.03, 1.02], ["O", 0.24, 1.76, 1.0], ["O", 1.62, -0.88, 0.99], ["O", -1.31, 0.81, -1.48], ["O", 0.25, -1.71, -1.48], ["O", 1.65, 0.82, -1.45], ["Pb", 0.16, -0.02, -3.21], ["Pb", 2.62, 1.43, 1.29], ["Pb", 0.15, 3.16, -0.88], ["Pb", -2.75, -1.53, -0.92], ["Pb", 2.72, -1.58, -0.96], ["Pb", 0.22, -3.0, 1.33], ["Pb", -2.8, 1.77, 1.39], ["Pb", 0.18, 0.06, 3.81], ["Ti", -2.69, -1.64, 2.35], ["Ti", -2.7, 1.69, -2.4]]}}}, "notes": {"on all the methods": ["Charges from +3 to −3 were calculated, in a supercell of 60 atoms whose images lie 10.0 Å apart. There, at one mean-value k-point, away from Γ, VASP relaxed 119 defect structures with PBEsol, and then, with r²SCAN, the best at each charge that the defect held. A relaxation stops, often at its first step in the second functional, once it is predicted to gain under 4 meV more in the first or 8 meV in the second (16 after its first step), and that gain is counted. One that runs out of steps may have up to 50 meV left. The size correction (after Kumagai and Oba) uses a static permittivity of 30 to 177 by axis. Of the structures in PBEsol, 48 began from random distortions, at charges of +3, +2, +1, 0, −1 and −2. Where PBEsol left other forms near the best there, the lowest few were relaxed in r²SCAN too. Next, five in PBEsol began from the best structure of a nearby charge. Last, at +1, 16 in PBEsol began with two of the host's O atoms joined. That stage found no clearly lower state that is counted.", "With r²SCAN, VASP also ran the states that are stable or nearly so in a larger supercell, of 130 atoms whose images lie 12.8 Å apart, but at a charge of +2, a carrier that was held in the first cell didn't stay localised there by our test, which can be too strict. So they all keep the first cell's energies, of which that state's is less sure than usual.", "Only the nearest neighbours are listed, so longer bonds may be left out.", "Every value leaves out spin–orbit coupling, which in r²SCAN narrows the host's gap by 0.03 eV (1%).", "The host was relaxed with its symmetry kept. On a coarser k-mesh that both codes took, VASP's gap with the supercell's PAW files differs from our DFT code's in HSE06 by −0.056 eV (−1.4%), and in DD-RSH-CAM by +0.013 eV (+0.3%). The conduction-band bottom is set by our DFT code's gap, so depths below it from VASP's cells would change by as much against VASP's own.", "DD-RSH-CAM's share of exact exchange comes from the electronic permittivity in r²SCAN, and wasn't made self-consistent. Fitted to the screening in the random-phase approximation on r²SCAN's bands, its inverse range is 1.40 Å⁻¹.", "The search can still miss a lower structure. In 91 settled defects of a random sample, twelve further random starting structures at each charge that they held lowered the least energy at some Fermi level by over 0.1 eV in 11, in r²SCAN's first supercell. The median of those falls was 0.4 eV (17% of the gap), and the largest 1.9 eV. Counting unstable charges too, 27 of 424 states fell by over 0.1 eV. This record's values include no such further random structures.", "To scale any error here, 0.1 eV is 2.6% of this crystal's gap in HSE06. The tests and other runs of ours that the methods' notes cite mostly used earlier builds of the programs."], "on r²SCAN": ["Aligned by the mean electrostatic potential, HSE06's valence-band top lies 0.43 eV below r²SCAN's, and its conduction-band bottom 0.46 eV above r²SCAN's, whose gap is 2.99 eV with the supercell's settings. Unless it is said below, a deep level stays put while those edges move, so its depth changes by that edge's shift.", "The level (+2/0) takes more than one electron at once, but there the charge +1 lies 0.03 eV higher, so near that a negative U isn't shown.", "At a charge of +3, it has 6 O at 1.67 to 2.30 Å, where Zr had 6 O at 2.01 to 2.21 Å. At a charge of +2, with one unpaired electron and 75% of the atoms' spin on one Mn, it has 5 O at 1.64 to 1.89 Å, where Zr had 6 O at 2.01 to 2.21 Å (of which 1 O is now 2.49 Å away), and lies 0.3 Å off the site. At a charge of 0, with three unpaired electrons and 96% of the atoms' spin on one Mn, it has 6 O at 1.85 to 2.06 Å, where Zr had 6 O at 2.01 to 2.21 Å. At a charge of −1, with four unpaired electrons and 94% of the atoms' spin on one Mn, it has 6 O at 1.90 to 2.30 Å, where Zr had 6 O at 2.01 to 2.21 Å. At a charge of −2, with five unpaired electrons and 92% of the atoms' spin on one Mn, it has 6 O at 2.04 to 2.35 Å, where Zr had 6 O at 2.01 to 2.21 Å.", "These energies put the crystal 31 meV per atom above its competing phases of other formulas, so it is taken as level with them, which narrows the chemical potentials' range or fixes them.", "At a charge of −1 the defect can capture a hole from the valence-band top, which frees 1.97 eV. The atoms then move, by 7.3 amu^½ Å in mass-weighted distance, and give 1.15 eV to phonons, so the emission peaks at 0.82 eV. Of that relaxation, 0.27 eV is the correction for the cell's size, mostly for the ions' polarisation beyond it. The motion and its forces are only those within the cell. By the forces that set off that motion, the phonons' mean energy is 58 meV. That makes the band 0.61 eV wide at half its height in the cold, and 0.68 eV at 300 K. The two states' parabolas cross 0.15 eV up, which is the classical barrier to capture without light. Any error in HSE06's gap passes into these energies. Stiff modes rule the phonons' mean energy, and far softer ones the atoms' motion, so that Huang–Rhys factor can't be trusted. This isn't the light of a transition within Mn's own d or f shells, which wasn't calculated. In our tests of an earlier version of this method in GaN, emission peaks were 0.15 to 0.9 eV too low, or 4 to 26% of its gap.", "Where Mn has a partly filled d or f shell, its levels are less sure, since r²SCAN misplaces such a shell. That near the valence-band top, and at so high a charge, (+3/+2) may not lie in the gap at all, given the error of the correction for the cell's size.", "No formation energy is given at a charge of −3, where the spin that lay lowest in PBEsol had some of its charge in a band, so that the one that was kept may be an excited state.", "O₂ is taken as no richer than at 1000 K and 1 bar, and all else is at 0 K. With the Fermi level less than 0.26 eV above the valence-band top, or less than 1.67 eV below the conduction-band bottom, its energy is below zero, so it would form until it had pushed the Fermi level back.", "The level (+3/+2) lies inside r²SCAN's own valence band, and would leave the gap if it moved with that edge to HSE06's. The level (+2/0) lies inside r²SCAN's own valence band, and would leave the gap if it moved with that edge to HSE06's. In such a compound of Pb and Ti, HSE06's gap may be too wide as well as too narrow, and the levels' depths err with it. The edges' error also passes into the formation energies of charged states, and of those with a shallow or localised carrier.", "The chemical potentials rest on energies at 0 K in r²SCAN, by our DFT code, of the elements, the host and any competing phases, each relaxed within its symmetry and searched for lower magnetic states in small cells. Those phases were picked from lists of known and predicted crystals by earlier calculations and learned potentials' estimates, so one may have been missed. Unmeasured cells that seem to be only the host with a little of the guest weren't counted.", "The formation energy depends only on the difference between the two chemical potentials, and other pairs may give the same."], "on HSE06": ["Our DFT code then relaxed the perfect cell and twelve of the defect's structures in HSE06, on the same lattice. The perfect cell's atoms moved by up to 0.04 Å, which gained 0.07 eV, and the defect's structures were given the same moves beforehand. The valence-band top and the gap of 3.92 eV are HSE06's by our DFT code for the crystal's own cell, whose atoms were relaxed likewise, but on a k-mesh and with its symmetry kept. That widened the gap by 0.04 eV.", "At each structure's end our DFT code searched for a lower electronic state, with the net spin free. The atoms were held in that search, so it can miss a state that is lower only once they have moved. For the states that count it found none more than 0.03 eV lower.", "At a charge of +3 the defect was also relaxed from the structure and spin that it has in DD-RSH-CAM, which gave the state that counts, whose gain on relaxing is from there. At a charge of +2 the defect was also relaxed from the structure and spin that it has in DD-RSH-CAM, which gave no clearly lower state that it holds tightly. At a charge of +1 the defect was also relaxed from the structure and spin that it has in DD-RSH-CAM, which gave the state that counts, whose gain on relaxing is from there.", "As the Fermi level rises through the gap, the defect's charge goes from +3 to 0, then −1, then −2, then −3. (+3/0) lies 0.24 eV above the valence-band top and 3.68 eV below the conduction-band bottom. It takes more than one electron at once (negative U), and there the charge +2 lies 0.37 eV higher and +1 lies 0.07 eV higher. (0/−1) lies 1.45 eV above the valence-band top and 2.47 eV below the conduction-band bottom. (−1/−2) lies 1.90 eV above the valence-band top and 2.02 eV below the conduction-band bottom. (−2/−3) lies 3.26 eV above the valence-band top and 0.66 eV below the conduction-band bottom.", "Counting from the valence-band top, the study from r²SCAN's energies, in HSE06's gap of 3.88 eV on r²SCAN's structure, has (+3/+2) at 0.24 eV; (+2/0) at 0.38 eV; (0/−1) at 1.97 eV; (−1/−2) at 2.22 eV.", "At a charge of 0, with three unpaired electrons and 93% of the atoms' spin on one Mn, it has 6 O at 1.83 to 2.08 Å, where Zr had 6 O at 2.00 to 2.23 Å. At a charge of −1, with four unpaired electrons and 91% of the atoms' spin on one Mn, it has 6 O at 1.89 to 2.33 Å, where Zr had 6 O at 2.00 to 2.23 Å. At a charge of −2, with five unpaired electrons and 90% of the atoms' spin on one Mn, it has 6 O at 2.05 to 2.38 Å, where Zr had 6 O at 2.00 to 2.23 Å. At a charge of −3, with four unpaired electrons and 76% of the atoms' spin on one Mn, it has 6 O at 2.06 to 2.37 Å, where Zr had 6 O at 2.00 to 2.23 Å.", "The defect's own relaxation in HSE06 gained 0.19 eV at +3, 0.40 eV at +2, 0.05 eV at +1, 0.04 eV at 0, 0.04 eV at −1, 0.06 eV at −2 and 0.55 eV at −3.", "At a charge of −1 the defect can capture an electron from the conduction-band bottom, which frees 2.02 eV. The atoms then move, by 6.0 amu^½ Å in mass-weighted distance, and give 1.70 eV to phonons, so the emission peaks at 0.32 eV. Of that relaxation, 0.46 eV is the correction for the cell's size, mostly for the ions' polarisation beyond it. The motion and its forces are only those within the cell. By the forces that set off that motion, the phonons' mean energy is 61 meV. That makes the band 0.76 eV wide at half its height in the cold, and 0.83 eV at 300 K. The two states' parabolas cross 0.01 eV up, which is the classical barrier to capture without light. Any error in HSE06's gap passes into these energies. Stiff modes rule the phonons' mean energy, and far softer ones the atoms' motion, so that Huang–Rhys factor can't be trusted. This isn't the light of a transition within Mn's own d or f shells, which wasn't calculated. By these energies so much of what the capture frees goes to phonons that it would hardly give light, so its peak and width are only for information. This hybrid's light, as it's calculated here, wasn't checked against measurement.", "Where Mn has a partly filled d or f shell, its levels are less sure, since its starting structures and spins come from semilocal functionals, and a hybrid too can misplace such a shell. That near the valence-band top, and at so high a charge, (+3/0) may not lie in the gap at all, given the error of the correction for the cell's size.", "In the study in r²SCAN, the last electron at a charge of −3 is bound hardly more deeply, if at all, than one that traps itself in the perfect crystal, which gains 0.39 eV with its self-interaction avoided. So it may belong or pass to the host, and that charge may not be stable. In such a compound of Pb and Ti, HSE06's gap may be too wide as well as too narrow, and the levels' depths err with it.", "The search can miss holes that are trapped on separate anions, and the hybrid was given a further start for them only where its notes say so, on one choice of atoms. So a state with several holes may lie lower than any here, by some tenths of an eV or more, which would move or add levels on the valence band's side."], "on DD-RSH-CAM": ["Our DFT code then relaxed the perfect cell and eleven of the defect's structures in DD-RSH-CAM, on the same lattice. The perfect cell's atoms moved by up to 0.06 Å, which gained 0.17 eV, and the defect's structures were given the same moves beforehand. The valence-band top and the gap of 4.42 eV are DD-RSH-CAM's by our DFT code for the crystal's own cell, whose atoms were relaxed likewise, but on a k-mesh and with its symmetry kept. That widened the gap by 0.05 eV. DD-RSH-CAM's share of exact exchange falls from 100% at short range to 16% at long range, which is the inverse of the crystal's electronic permittivity, and is half way between at 0.3 Å. Where a band edge is made of d levels whose shell isn't full, DD-RSH-CAM's gap can be far too wide: by 1 to 3 eV in the monoxides from MnO to NiO (Liu et al., 2020, J. Phys.: Condens. Matter 32, 015502). In our tests it is 0.7 eV too wide in TiO₂, whose shell is empty, and in LiCoO₂, whose cobalt has no moment, it is 6.5 eV where HSE06 gives 4.2.", "At each structure's end our DFT code searched for a lower electronic state, with the net spin free. The atoms were held in that search, so it can miss a state that is lower only once they have moved. At a charge of +3 the state that counts is that search's, with two unpaired electrons, and lies 2.95 eV below the state with no net spin from which the search began, which is part of its gain on relaxing.", "At a charge of +2 the defect was also relaxed from the structure and spin that it has in HSE06, which gave no clearly lower state that it holds tightly. At a charge of +1 the defect was also relaxed from the structure and spin that it has in HSE06, which gave the state that counts, whose gain on relaxing is from there.", "As the Fermi level rises through the gap, the defect's charge goes from +3 to 0, then −1, then −2, then −3. (+3/0) lies 0.50 eV above the valence-band top and 3.91 eV below the conduction-band bottom. It takes more than one electron at once, but there the charge +2 lies 0.01 eV higher and +1 lies 0.01 eV higher, so near that a negative U isn't shown. (0/−1) lies 0.95 eV above the valence-band top and 3.47 eV below the conduction-band bottom. (−1/−2) lies 1.60 eV above the valence-band top and 2.82 eV below the conduction-band bottom. (−2/−3) lies 3.27 eV above the valence-band top and 1.15 eV below the conduction-band bottom.", "Counting from the valence-band top, the study from r²SCAN's energies, in HSE06's gap of 3.9 eV, has (+3/+2) at 0.24 eV; (+2/0) at 0.38 eV; (0/−1) at 1.97 eV; (−1/−2) at 2.22 eV. That puts (+3/+2) 3.64 eV, (+2/0) 3.50 eV, (0/−1) 1.91 eV and (−1/−2) 1.66 eV below HSE06's conduction-band bottom.", "At a charge of 0, with three unpaired electrons and 94% of the atoms' spin on one Mn, it has 6 O at 1.82 to 2.08 Å, where Zr had 6 O at 1.99 to 2.24 Å. At a charge of −1, with four unpaired electrons and 94% of the atoms' spin on one Mn, it has 6 O at 1.89 to 2.33 Å, where Zr had 6 O at 1.99 to 2.24 Å. At a charge of −2, with five unpaired electrons and 92% of the atoms' spin on one Mn, it has 6 O at 2.07 to 2.39 Å, where Zr had 6 O at 1.99 to 2.24 Å. At a charge of −3, with four unpaired electrons and 77% of the atoms' spin on one Mn, it has 6 O at 2.07 to 2.39 Å, where Zr had 6 O at 1.99 to 2.24 Å.", "The defect's own relaxation in DD-RSH-CAM gained 4.28 eV at +3, 1.55 eV at +2, 0.68 eV at +1, 0.08 eV at 0, 0.07 eV at −1, 0.12 eV at −2 and 0.77 eV at −3.", "At a charge of −1 the defect can capture an electron from the conduction-band bottom, which frees 2.82 eV. The atoms then move, by 6.1 amu^½ Å in mass-weighted distance, and give 2.01 eV to phonons, so the emission peaks at 0.80 eV. Of that relaxation, 0.48 eV is the correction for the cell's size, mostly for the ions' polarisation beyond it. The motion and its forces are only those within the cell. By the forces that set off that motion, the phonons' mean energy is 68 meV. That makes the band 0.87 eV wide at half its height in the cold, and 0.93 eV at 300 K. The two states' parabolas cross 0.08 eV up, which is the classical barrier to capture without light. Any error in DD-RSH-CAM's gap passes into these energies. Stiff modes rule the phonons' mean energy, and far softer ones the atoms' motion, so that Huang–Rhys factor can't be trusted. This isn't the light of a transition within Mn's own d or f shells, which wasn't calculated. By these energies so much of what the capture frees goes to phonons that it would hardly give light, so its peak and width are only for information. This hybrid's light, as it's calculated here, wasn't checked against measurement.", "Where Mn has a partly filled d or f shell, its levels are less sure, since its starting structures and spins come from semilocal functionals, and a hybrid too can misplace such a shell.", "In the study in r²SCAN, the last electron at a charge of −3 is bound hardly more deeply, if at all, than one that traps itself in the perfect crystal, which gains 0.39 eV with its self-interaction avoided. So it may belong or pass to the host, and that charge may not be stable.", "The search can miss holes that are trapped on separate anions, and the hybrid was given a further start for them only where its notes say so, on one choice of atoms. So a state with several holes may lie lower than any here, by some tenths of an eV or more, which would move or add levels on the valence band's side."]}, "run_times": ["HSE06 single point, with a search for lower states, in our DFT code (60 atoms): 20 s on one H200.", "HSE06 relaxation, with a search for lower states, in our DFT code (60 atoms): 18 s on one H200.", "HSE06 band edges of the host in our DFT code (10 atoms): 26 s on 16 vCPUs (AMD EPYC).", "HSE06 relaxation of the host's own cell in our DFT code (10 atoms): 149 s on 8 vCPUs (Intel Xeon).", "HSE06 band edges of the host in our DFT code (10 atoms): 80 s on 8 vCPUs (Intel Xeon).", "HSE06 relaxation, with a search for lower states, in our DFT code, 14 runs (60 atoms): 637 to 4,727 s each on 8 vCPUs (AMD EPYC, Intel Xeon).", "DD-RSH-CAM single point, with a search for lower states, in our DFT code (60 atoms): 26 s on one H200.", "DD-RSH-CAM relaxation, with a search for lower states, in our DFT code (60 atoms): 20 s on one H100.", "DD-RSH-CAM band edges of the host in our DFT code (10 atoms): 46 s on 16 vCPUs (AMD EPYC).", "DD-RSH-CAM relaxation of the host's own cell in our DFT code (10 atoms): 126 s on 8 vCPUs (AMD EPYC).", "DD-RSH-CAM band edges of the host in our DFT code (10 atoms): 94 s on 8 vCPUs (AMD EPYC).", "DD-RSH-CAM relaxation, with a search for lower states, in our DFT code, 12 runs (60 atoms): 1,176 to 11,029 s each on 8 vCPUs (AMD EPYC, Intel Xeon).", "HSE06 single point, with a search for lower states, in our DFT code (60 atoms): 568 s on 8 vCPUs (Intel Xeon).", "DD-RSH-CAM single point, with a search for lower states, in our DFT code (60 atoms): 470 s on 8 vCPUs (AMD EPYC).", "HSE06 single point of a reference in our DFT code, 2 runs (2 to 29 atoms): 41 to 1,838 s each on 8 vCPUs (AMD EPYC).", "r²SCAN single point, with a search for lower states, in our DFT code, 6 runs (60 atoms): 34 to 310 s each on 8 vCPUs (AMD EPYC, Intel Xeon).", "r²SCAN single point of a reference in our DFT code, 2 runs (2 to 29 atoms): 8 to 104 s each on 8 vCPUs (AMD EPYC).", "G₀W₀ of the host in our DFT code (10 atoms): 34 s on 16 vCPUs (Intel Xeon).", "G₀W₀ of a doped supercell in our DFT code (60 atoms): 91 s on 16 vCPUs (Intel Xeon)."]}